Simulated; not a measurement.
{"material": "amorphous Sn₃₁Ge₂₈In₂₂Ga₁₉ oxide", "nominal_atomic_percent": {"Ga": 6.8, "Ge": 10.02, "In": 7.87, "O": 64.22, "Sn": 11.09}, "how_its_cells_were_made": "The learned potential PET-MAD-S 1.6 cooled 6 melts of about 100 atoms (starting temperature 3400 to 3900 K) at 74 to 86 K/ps, with its pressure corrected to DFT's, to 45% of their starting temperature, and then to 300 K in a few ps. VASP, in r²SCAN+rVV10 without spin, then relaxed each glass's atoms and volume at 0 K. Springs kept the hot anions from pairing. So fast a quench leaves more disorder than a real glass has, and the composition may really crystallise or unmix.", "cell": "Number 4 of 6. One cell's values scatter about the glass's.", "atoms_in_the_cell": {"Ga": 7, "Ge": 10, "In": 7, "O": 63, "Sn": 11}, "structure": {"method": "A learned potential's quench, last relaxed in r²SCAN+rVV10 by our DFT code.", "cubic_cell_side_angstrom": 10.722, "positions_angstrom": {"Ga": [[3.41, 9.1, 9.27], [4.89, 7.76, 3.63], [9.28, 6.11, 4.45], [2.2, 0.74, 0.66], [7.77, 8.59, 2.23], [6.77, 8.04, 10.43], [7.49, 2.88, 4.42]], "Ge": [[1.51, 6.53, 8.98], [10.25, 8.1, 0.14], [5.91, 5.73, 8.55], [3.56, 7.1, 6.61], [2.1, 10.67, 3.72], [7.05, 5.77, 2.53], [6.72, 0.07, 0.04], [10.04, 3.86, 6.39], [10.53, 0.84, 5.65], [4.97, 1.29, 8.52]], "In": [[0.4, 8.54, 6.15], [6.52, 5.41, 5.64], [9.14, 6.84, 8.02], [1.49, 7.54, 3.12], [2.48, 3.68, 8.0], [0.34, 0.37, 9.03], [4.31, 10.06, 6.34]], "O": [[6.39, 1.36, 4.17], [3.55, 7.65, 2.34], [4.65, 10.28, 8.43], [8.06, 5.03, 1.29], [3.29, 3.87, 6.11], [6.69, 1.4, 8.02], [5.28, 6.53, 7.05], [2.63, 10.48, 2.12], [8.51, 8.08, 0.57], [4.42, 8.24, 5.35], [2.95, 6.03, 7.94], [1.07, 2.35, 9.01], [2.62, 3.13, 3.79], [3.46, 0.57, 4.65], [0.35, 3.62, 1.23], [9.51, 4.29, 8.15], [6.37, 8.9, 3.54], [0.69, 10.53, 6.75], [7.26, 9.75, 9.41], [2.4, 7.55, 10.16], [7.25, 6.79, 9.07], [8.46, 6.11, 6.15], [5.88, 3.25, 1.84], [10.37, 4.57, 4.74], [6.52, 9.93, 6.28], [0.5, 7.15, 7.65], [2.97, 8.63, 7.42], [0.42, 0.71, 3.88], [8.86, 0.34, 5.59], [8.41, 3.07, 6.14], [5.69, 6.11, 3.76], [0.34, 2.39, 6.1], [2.33, 10.53, 9.81], [1.58, 5.46, 3.08], [4.3, 1.42, 6.81], [7.99, 1.0, 0.83], [5.8, 3.57, 5.03], [0.29, 0.8, 0.73], [6.67, 3.33, 10.04], [0.35, 8.37, 1.62], [10.34, 9.25, 9.58], [10.45, 6.54, 9.95], [4.86, 5.35, 9.86], [6.64, 4.43, 7.65], [7.81, 4.71, 3.93], [8.73, 2.4, 2.87], [9.07, 8.75, 7.1], [4.87, 8.11, 10.0], [8.7, 10.03, 3.03], [8.24, 7.02, 3.11], [9.06, 2.91, 10.25], [3.66, 4.88, 1.18], [5.33, 1.07, 10.42], [3.03, 2.39, 0.89], [1.8, 9.15, 4.49], [10.6, 7.38, 4.54], [1.66, 4.86, 9.66], [2.57, 6.55, 5.25], [9.21, 1.11, 8.23], [6.41, 9.44, 1.08], [4.11, 2.79, 9.03], [6.1, 6.84, 1.28], [0.91, 4.63, 6.87]], "Sn": [[7.74, 3.11, 1.08], [1.76, 4.74, 5.01], [9.69, 0.82, 2.15], [0.05, 3.76, 10.01], [4.79, 3.35, 0.17], [7.93, 2.95, 8.41], [4.22, 2.44, 5.04], [2.13, 3.89, 1.97], [4.11, 6.76, 0.58], [7.26, 10.38, 4.49], [8.0, 10.36, 7.61]]}}, "density": {"method": "The volume that VASP's r²SCAN+rVV10 gave after the learned potential's quench.", "known_error": "It was 4% from the measured density (root mean square) in 45 oxide glasses and dense films.", "g_per_cm3": 5.84}, "thermal_conductivity": {"method": "Calculated by the harmonic theory of Allen and Feldman, in r²SCAN+rVV10 without spin, by our plane-wave PAW DFT code. That relaxed the cell's atoms again at its volume, to 0.003 eV/Å, and found its force constants by perturbation theory, at 500 eV and Γ. They were interpolated to 4×4×4 wavevectors, with the long-ranged forces of the Born charges. A mode's diffusivity sums its couplings to the others by the heat flux, and we gave that sum's delta function a Gaussian's standard deviation of 1.1 meV, which is four spacings of the lower half of the modes. The modes have Bose–Einstein statistics, and the structure is frozen at every temperature. Anharmonicity, the long free paths of sound waves, any electrons' heat and a film's interfaces are left out.", "known_error": "It usually reads low, and it failed its check on films. For about 55 bulk oxide glasses at room temperature, it gave a median 0.8 of the measured value, and 0.65 to 1.1 for eight in ten. About a quarter of those were measured as diffusivities, which we multiplied by our own heat capacities. For 19 oxide and nitride films the median was 0.8 too, but that range was 0.5 to 1.6, and it predicted the changes between one laboratory's films no better than assuming none. In–Zn and In–Ga–Zn oxides read 0.45 to 0.75, and no oxide of Hf or Zr could be checked. Other temperatures are nearly unchecked, and the cold values can be much lower still, as Si₃N₄'s was at 100 K.", "at_300_k_w_per_m_k": 0.757, "along_x_y_and_z_at_300_k_w_per_m_k": [0.713, 0.779, 0.779], "by_temperature_w_per_m_k": {"100 K": 0.415, "150 K": 0.553, "200 K": 0.646, "250 K": 0.711, "300 K": 0.757, "400 K": 0.815, "500 K": 0.847, "600 K": 0.866}}, "dielectric_response": {"method": "Perturbation theory in r²SCAN+rVV10 by our DFT code, on a shifted 2×2×2 mesh, with the ions' part from the harmonic modes at Γ. One soft mode can dominate that part in a cell.", "known_error": "These weren't themselves checked against measurements. In 356 oxide cells both constants were a median 2% above those of a method in VASP, whose static constant erred by about 25% against measured oxides. That one was 1.6 to 1.8 times too high for five of nine films with much La or Zr, and only 0.4 to 0.6 of the four highest measured constants, those of Nb₂O₅, SrTa₂O₆, LaLuO₃ and a bismuth borate.", "electronic_dielectric_constant": 3.89, "static_dielectric_constant": 11.9, "mean_born_charges_e": {"Ga": 3.16, "Ge": 3.55, "In": 3.39, "O": -1.99, "Sn": 4.03}}, "run_times": ["r²SCAN+rVV10 relaxation, perturbation theory with a field and Allen–Feldman sums in our DFT code (98 atoms): 609 s on 16 vCPUs (AMD EPYC)."]}